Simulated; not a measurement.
{"material": "amorphous SiO₂/largely crystalline HfO₂ with an oxide layer of 75% Th and 25% Mo", "family": "dipole layers between amorphous silica and largely crystalline hafnia", "design": {"dopant": "Mo", "codopant": "Th", "share": 75}, "added_cations_1e14_per_cm2": {"Mo": 1.81, "Th": 5.44}, "method": "Learned potentials made this structure. NEP89 quenched the two films, and PET-MAD relaxed them, and then, with every mass set to 25 u, melted the middle of the stack at 5000 K, held it at 3200 K for 4.5 ps, cooled it to 1400 K in 9 ps and then to 100 K, and relaxed it. r²SCAN at 500 eV (PAW, Γ point, dipole correction) then relaxed it for up to 12 steps, towards 0.12 eV/Å. Atoms tagged 0 stayed where the potentials put them, and those tagged 2 moved as one body. The undoped stacks' and crystalline oxides' values were calculated beforehand in the DFT code, with the same PAW files. A threshold shift is the vacuum step of a blank, which is the same stack with a layer of HfO₂, less this stack's.", "check_against_measurements": "This method missed its check: for six elements, differences between mean shifts were 0.32 V off, where 0.25 was allowed and predicting no change gives 0.44. That supports a large change's direction, and not its size. The other quantities are unchecked. No measured shift was compared for Mo. No measured shift was compared for Th.", "limits": "There is no silicon channel, gate metal or fixed charge, and the layer was put at the interface by hand. The potentials have no explicit long-range electrostatics. PET-MAD's energies favour large dipoles more than r²SCAN's do, so it probably exaggerates differences between layers. The slab's free faces can set its gap. The melt's height is fixed by an assumed volume for each oxide, which the added thickness mostly repeats.", "note": "This is one small glass. Its step scatters from glass to glass by 0.6 to 1.2 V, depending on the layer, so only the mean of many is a prediction. A state's shares are as the DFT code divides it among the atoms, and another division would give other shares.", "zero_of_the_shifts": "The blank only adds HfO₂ to HfO₂, which should shift nothing, yet its vacuum step lies 0.26 ± 0.05 V from that of the stack with no layer, for an unknown cause. So the zero of these shifts is unsure by about that much, and those from the blank were mostly more negative than the measured ones.", "threshold_shift_of_all_cells_V": {"mean": -0.302, "standard_error": 0.068, "cells": 125, "mean_from_the_stack_with_no_layer": -0.033}, "r2SCAN": {"vacuum_step_hafnia_less_silica_eV": -1.068, "slab_gap_eV": 3.36, "highest_filled_state_shares": {"Si": 0.0, "O": 0.95, "Hf": 0.05, "Th": 0.0, "Mo": 0.0}, "lowest_empty_state_shares": {"Si": 0.02, "O": 0.42, "Hf": 0.0, "Th": 0.01, "Mo": 0.55}, "threshold_shift_V": -1.015, "largest_force_left_eV_per_angstrom": 0.153, "dopants": {"Mo": {"effective_coordination_number": 3.82, "oxygen_bond_angstrom": 1.77, "share_of_its_oxygens_on_Si": 0.38, "share_of_its_oxygens_on_Hf": 0.12}, "Th": {"effective_coordination_number": 5.16, "oxygen_bond_angstrom": 2.316, "share_of_its_oxygens_on_Si": 0.35, "share_of_its_oxygens_on_Hf": 0.54}}, "Si_O_Si_bridges": 39, "oxygens_on_one_Si": 18, "O_O_bonds": 0}, "structure_from_the_learned_potentials": {"cell_angstrom": [10.5, 10.5, 30.0], "elements": "Si Si Si O O Si O Si O O O O O Si O Si O Si O O O Si O O Si O O O O O Si Si Si O Si Si O Si O O O O Si O Si O O O O O Si Si O O O Si Si O O O Si O O Si O O O O O O O O Hf O O O Hf O O O O O O O O O O O Hf Hf O O O O Hf O Hf Hf Hf Hf Hf O O O O Hf O Hf O Hf Hf O O O O Hf O O Hf O Hf Hf Hf O O Hf Hf O Hf Hf O O O O Hf O O O O O O O O O O O O O Th O Th O O O Th Th Th O Mo Th O Mo O O O O O O O O", "tags": "10000010011110101010001000001111110011000001101000111111111011110110100012221221221222211111122111212121121212221121112221122111221221211122122111111111111111111111111111", "positions_angstrom": [[3.229, 4.808, 10.92], [4.351, 6.326, 8.705], [2.448, 8.462, 7.856], [2.838, 4.144, 6.016], [7.627, 9.33, 5.158], [5.653, 1.527, 7.605], [5.118, 0.827, 8.932], [7.677, 0.293, 5.852], [6.146, 0.677, 6.286], [1.752, 4.9, 10.264], [7.225, 6.467, 14.356], [4.072, 6.049, 10.284], [6.202, 7.961, 12.092], [7.079, 5.138, 5.958], [0.667, 6.659, 16.635], [1.261, 4.443, 6.266], [1.267, 2.434, 9.684], [0.442, 7.311, 6.206], [4.792, 9.194, 10.371], [1.574, 8.473, 6.472], [0.241, 3.421, 5.464], [9.214, 2.897, 5.781], [8.89, 4.911, 12.023], [8.537, 1.519, 5.122], [8.112, 7.9, 5.788], [5.745, 7.101, 8.546], [7.882, 7.853, 7.409], [10.353, 6.924, 7.657], [9.759, 4.151, 9.848], [9.657, 0.293, 11.823], [10.488, 7.748, 9.153], [8.969, 10.242, 10.485], [8.564, 6.271, 15.283], [10.297, 6.679, 10.348], [7.291, 6.694, 8.398], [4.309, 4.074, 6.694], [7.424, 9.754, 10.667], [5.002, 5.968, 17.44], [3.362, 9.729, 8.204], [4.557, 2.524, 7.006], [8.149, 4.062, 5.396], [8.451, 0.153, 7.27], [8.473, 1.536, 8.139], [9.604, 9.055, 9.547], [4.029, 10.331, 9.536], [7.405, 5.312, 7.55], [1.494, 8.32, 9.15], [3.285, 7.091, 7.77], [7.002, 2.208, 8.208], [9.685, 7.836, 5.354], [6.026, 9.456, 11.415], [9.158, 5.54, 10.597], [7.901, 6.29, 9.835], [3.733, 3.226, 10.592], [7.781, 2.18, 13.222], [0.797, 6.921, 15.021], [0.808, 9.688, 15.63], [8.976, 1.162, 9.614], [1.456, 0.722, 15.42], [4.376, 4.826, 8.129], [2.477, 2.143, 10.766], [3.133, 4.891, 12.482], [1.852, 2.416, 12.221], [0.802, 3.964, 9.37], [0.984, 4.418, 7.885], [3.023, 0.653, 10.497], [5.614, 0.202, 12.339], [9.368, 2.627, 7.379], [9.767, 6.932, 14.45], [7.318, 6.586, 5.224], [1.026, 5.926, 5.628], [5.529, 4.662, 5.768], [1.853, 10.465, 20.982], [3.655, 6.417, 23.056], [6.142, 1.17, 24.815], [3.655, 9.916, 23.058], [3.838, 3.074, 20.288], [6.184, 6.417, 22.858], [0.937, 6.413, 22.879], [4.73, 4.583, 21.289], [6.141, 4.668, 24.812], [3.343, 1.163, 24.876], [3.488, 9.869, 19.986], [8.582, 8.165, 24.878], [0.897, 4.663, 24.835], [6.142, 8.173, 24.808], [8.911, 2.91, 23.064], [4.803, 1.31, 21.256], [5.563, 10.028, 20.679], [2.149, 3.911, 13.926], [5.066, 8.131, 21.258], [9.691, 2.258, 16.524], [3.489, 3.376, 18.362], [6.184, 9.924, 22.854], [2.194, 6.414, 24.459], [9.773, 6.273, 18.985], [8.864, 6.268, 20.688], [7.158, 2.739, 20.76], [10.029, 1.162, 23.358], [9.193, 9.96, 20.399], [7.435, 9.915, 24.443], [9.386, 8.172, 21.282], [0.938, 9.915, 22.878], [1.259, 1.356, 18.154], [2.134, 4.379, 20.169], [2.193, 2.912, 24.458], [7.451, 0.532, 20.655], [10.026, 4.662, 23.361], [3.983, 3.141, 14.431], [7.435, 6.414, 24.445], [2.194, 9.914, 24.459], [8.911, 9.913, 23.062], [8.778, 4.714, 15.605], [5.848, 9.53, 18.812], [6.186, 2.913, 22.856], [0.458, 3.157, 20.278], [8.848, 2.853, 19.667], [7.242, 7.171, 19.664], [7.434, 2.911, 24.445], [3.342, 8.164, 24.875], [4.773, 4.666, 23.339], [2.188, 5.064, 18.204], [5.715, 6.28, 20.648], [0.939, 2.908, 22.876], [3.657, 2.915, 23.06], [7.237, 8.425, 17.682], [0.35, 7.849, 18.267], [0.258, 3.126, 14.004], [4.772, 8.168, 23.337], [4.774, 1.166, 23.338], [0.713, 9.425, 19.816], [0.898, 8.165, 24.836], [8.581, 4.661, 24.876], [10.309, 1.033, 21.16], [10.027, 8.164, 23.361], [10.048, 4.666, 21.267], [2.171, 1.868, 20.62], [7.003, 9.745, 16.293], [0.898, 1.166, 24.836], [8.584, 1.161, 24.877], [0.444, 3.871, 18.296], [8.912, 6.414, 23.066], [3.341, 4.666, 24.874], [4.528, 6.694, 13.996], [6.168, 4.874, 17.158], [9.742, 9.928, 15.576], [1.647, 5.746, 14.404], [5.856, 1.511, 14.89], [5.53, 2.36, 12.943], [3.626, 5.479, 16.758], [4.892, 2.708, 16.669], [4.61, 6.0, 19.036], [5.367, 7.529, 17.104], [8.965, 9.185, 18.577], [3.707, 9.213, 17.824], [7.986, 0.906, 15.37], [8.44, 4.091, 17.651], [5.816, 2.835, 19.414], [5.923, 6.442, 13.116], [9.732, 2.631, 12.226], [5.893, 4.81, 12.442], [0.958, 2.056, 16.63], [1.36, 8.454, 14.718], [4.038, 0.649, 17.128], [2.083, 7.072, 18.778], [8.261, 7.0, 16.7], [7.188, 2.373, 16.96], [2.009, 3.435, 16.179], [1.397, 9.275, 17.115], [7.347, 4.862, 20.798]]}, "structure_after_r2SCAN": {"cell_angstrom": [10.5, 10.5, 30.0], "elements": "Si Si Si O O Si O Si O O O O O Si O Si O Si O O O Si O O Si O O O O O Si Si Si O Si Si O Si O O O O Si O Si O O O O O Si Si O O O Si Si O O O Si O O Si O O O O O O O O Hf O O O Hf O O O O O O O O O O O Hf Hf O O O O Hf O Hf Hf Hf Hf Hf O O O O Hf O Hf O Hf Hf O O O O Hf O O Hf O Hf Hf Hf O O Hf Hf O Hf Hf O O O O Hf O O O O O O O O O O O O O Th O Th O O O Th Th Th O Mo Th O Mo O O O O O O O O", "tags": "10000010011110101010001000001111110011000001101000111111111011110110100012221221221222211111122111212121121212221121112221122111221221211122122111111111111111111111111111", "positions_angstrom": [[3.163, 4.851, 10.968], [4.351, 6.326, 8.705], [2.448, 8.462, 7.856], [2.838, 4.144, 6.016], [7.627, 9.33, 5.158], [5.653, 1.527, 7.605], [5.109, 0.835, 8.929], [7.677, 0.293, 5.852], [6.146, 0.677, 6.286], [1.692, 4.901, 10.296], [6.994, 6.81, 14.683], [4.025, 6.054, 10.283], [6.082, 8.154, 12.313], [7.079, 5.138, 5.958], [0.517, 6.484, 16.913], [1.261, 4.443, 6.266], [1.252, 2.444, 9.677], [0.442, 7.311, 6.206], [4.77, 9.235, 10.404], [1.574, 8.473, 6.472], [0.241, 3.421, 5.464], [9.214, 2.897, 5.781], [8.933, 4.82, 12.006], [8.537, 1.519, 5.122], [8.112, 7.9, 5.788], [5.745, 7.101, 8.546], [7.882, 7.853, 7.409], [10.353, 6.924, 7.657], [9.714, 4.153, 9.772], [9.637, 0.28, 11.818], [10.482, 7.735, 9.16], [8.943, 10.22, 10.482], [8.303, 6.299, 15.546], [10.274, 6.665, 10.352], [7.291, 6.694, 8.398], [4.309, 4.074, 6.694], [7.404, 9.726, 10.695], [4.684, 5.914, 17.605], [3.362, 9.729, 8.204], [4.557, 2.524, 7.006], [8.149, 4.062, 5.396], [8.451, 0.153, 7.27], [8.473, 1.536, 8.139], [9.587, 9.042, 9.547], [4.01, 10.354, 9.541], [7.405, 5.312, 7.55], [1.487, 8.314, 9.147], [3.285, 7.091, 7.77], [7.002, 2.208, 8.208], [9.685, 7.836, 5.354], [5.984, 9.56, 11.453], [9.147, 5.506, 10.587], [7.882, 6.266, 9.843], [3.694, 3.278, 10.634], [7.802, 2.143, 13.4], [0.62, 6.729, 15.286], [0.681, 9.543, 15.666], [8.949, 1.147, 9.62], [1.458, 0.454, 15.279], [4.376, 4.826, 8.129], [2.453, 2.178, 10.77], [3.053, 4.936, 12.535], [1.797, 2.449, 12.219], [0.768, 3.968, 9.368], [0.984, 4.418, 7.885], [2.996, 0.692, 10.481], [5.614, 0.392, 12.263], [9.368, 2.627, 7.379], [9.579, 6.861, 14.755], [7.318, 6.586, 5.224], [1.026, 5.926, 5.628], [5.529, 4.662, 5.768], [1.549, 10.502, 21.151], [3.322, 6.436, 23.251], [5.809, 1.19, 25.01], [3.322, 9.935, 23.253], [3.496, 3.109, 20.415], [5.852, 6.436, 23.054], [0.604, 6.432, 23.074], [4.419, 4.582, 21.476], [5.808, 4.687, 25.008], [3.01, 1.182, 25.071], [3.177, 9.885, 20.162], [8.249, 8.184, 25.074], [0.564, 4.682, 25.031], [5.809, 8.192, 25.004], [8.579, 2.929, 23.259], [4.428, 1.327, 21.448], [5.22, 10.045, 20.87], [2.116, 3.841, 13.976], [4.756, 8.139, 21.455], [9.486, 2.284, 16.487], [3.184, 3.466, 18.495], [5.851, 9.943, 23.05], [1.861, 6.433, 24.654], [9.606, 6.344, 19.292], [8.576, 6.298, 20.905], [6.816, 2.771, 20.952], [9.696, 1.181, 23.554], [8.873, 10.002, 20.602], [7.102, 9.934, 24.638], [9.088, 8.215, 21.485], [0.606, 9.934, 23.073], [1.048, 1.343, 17.846], [1.827, 4.428, 20.388], [1.861, 2.931, 24.654], [7.114, 0.544, 20.848], [9.694, 4.68, 23.556], [3.962, 3.229, 14.508], [7.102, 6.434, 24.641], [1.861, 9.933, 24.654], [8.578, 9.932, 23.257], [8.318, 4.707, 15.689], [5.554, 9.438, 19.035], [5.854, 2.932, 23.051], [0.127, 3.21, 20.45], [8.512, 2.854, 19.848], [6.966, 7.143, 19.87], [7.102, 2.93, 24.64], [3.009, 8.183, 25.07], [4.44, 4.685, 23.535], [1.845, 5.183, 18.439], [5.411, 6.278, 20.843], [0.606, 2.927, 23.072], [3.324, 2.934, 23.255], [6.967, 8.347, 17.931], [0.049, 7.91, 18.468], [0.288, 2.81, 14.196], [4.439, 8.187, 23.532], [4.441, 1.185, 23.534], [0.405, 9.492, 19.978], [0.565, 8.184, 25.031], [8.248, 4.68, 25.072], [9.988, 1.061, 21.364], [9.695, 8.183, 23.556], [9.711, 4.674, 21.477], [1.812, 1.873, 20.623], [6.846, 9.615, 16.492], [0.565, 1.185, 25.031], [8.251, 1.18, 25.073], [0.119, 3.936, 18.532], [8.579, 6.433, 23.262], [3.008, 4.685, 25.069], [4.29, 6.862, 14.152], [5.787, 4.766, 17.303], [9.634, 9.93, 15.58], [1.378, 5.543, 14.568], [5.715, 1.499, 14.982], [5.561, 2.492, 13.097], [3.233, 5.624, 16.965], [4.626, 2.583, 16.86], [4.328, 6.016, 19.213], [5.156, 7.45, 17.265], [8.678, 9.188, 18.785], [3.431, 9.087, 18.029], [7.784, 0.81, 15.569], [8.234, 3.979, 17.771], [5.485, 2.813, 19.597], [5.759, 6.668, 13.377], [9.698, 2.54, 12.332], [5.878, 5.033, 12.741], [0.767, 1.91, 16.276], [1.228, 8.219, 14.901], [3.857, 0.54, 17.309], [1.825, 7.224, 19.01], [8.141, 6.922, 17.042], [6.952, 2.27, 17.161], [1.98, 3.207, 16.132], [1.121, 9.208, 17.219], [7.032, 4.869, 21.002]]}, "run_times": ["melt and quench of 2 cells with the learned potential PET-MAD, 64 runs (170 atoms): 2,316 to 6,025 s each on 4 vCPUs (AMD EPYC, Intel Xeon).", "r²SCAN relaxation, 127 runs (170 atoms): 137 to 1,621 s each on 16 vCPUs (AMD EPYC, Intel Xeon).", "HSE06 single point, 4 runs (170 atoms): 528 to 2,302 s each on 16 vCPUs (AMD EPYC, Intel Xeon)."]}